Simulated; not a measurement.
{"formula": "C16H13Cl2N3S", "space_group": "C2/c", "property": "relaxed structure and formation energy", "method": {"name": "r²SCAN+rVV10", "program": "dft", "known_error": "On molecular and organic crystals with hydrogen in our tests, none with a Hubbard U, it put 14 formation energies 0.1 eV per atom below their measured enthalpies, and made volumes 5% too small, on average. Its competing phases and elements may have used any of our builds. Put on one zero, their energies agreed within 0.13 meV per atom in nine of ten, but about one magnetic run in fifty ended in another state."}, "notes": ["The hull is built from a list of measured and predicted phases of these elements, in the same method. Most of those were relaxed by a learned potential and then loosely by DFT, which in a few left the potential's cell as it was.", "The formation energy leaves out zero-point energy, which matters with so much hydrogen, and in our tests those of compounds rich in N–H bonds lay 0.06 to 0.19 eV per atom below their measured enthalpies.", "The cohesive energy is relative to free atoms, and not to free molecules.", "An organic compound can lie far above the hull and still keep, since its bonds change only over high barriers.", "The groups are judged by their atoms' distances, and leave out bonds to metals.", "A label such as C1 counts that element's sites, in the structure's order.", "The formation energy is relative to graphite, H₂ molecules, N₂ molecules, orthorhombic S₈ and Cl₂ molecules.", "Our list of phases has no other structure of this formula, so none was compared."], "caution": "Some of these results are doubtful; see the notes after them.", "values": {"formation_energy_eV_per_atom": -0.026, "energy_above_hull_meV_per_atom": 286, "cohesive_energy_eV_per_atom": 4.99, "band_gap_eV": 1.96, "gap_is_direct": true, "least_direct_gap_eV": 1.96, "density_g_per_cm3": 1.56, "volume_Å3_per_atom": 10.68, "magnetic_order": "none", "covalent_groups_of_non_metals_per_formula_unit": {"CH2Cl2": 1, "C15H11N3S": 1}, "dimensions_of_bonding": 0, "is_polar": false, "nearest_neighbours_Å": {"H–N": 1.02, "C–H": 1.08, "C–N": 1.33, "C–C": 1.37, "C–S": 1.7, "C–Cl": 1.78}, "neighbours": {"C1": "2 H at 1.09 Å (114° apart) and 2 Cl at 1.78 Å (Cl–C–Cl 112°)", "C2": "2 C at 1.42 Å (116° apart) and 1 S at 1.70 Å", "C3 and C7": "1 N at 1.34 to 1.35 Å and 2 C at 1.37 to 1.47 Å", "C4, C5, C6 and C9": "1 H at 1.08 Å and 2 C at 1.37 to 1.42 Å (C–C–C 118 to 121°)", "C8": "1 H at 1.09 Å, 1 N at 1.33 Å and 1 C at 1.39 Å (N–C–C 123°)", "H1": "1 N at 1.02 Å, with 2 N to the side at 2.24 Å (N–H···N 103°)", "H2, H3, H4, H5, H6 and H7": "1 C at 1.08 to 1.09 Å", "N1": "1 H at 1.02 Å and 2 C at 1.35 Å (C–N–C 123°)", "N2": "2 C at 1.33 and 1.34 Å (118° apart)", "S": "1 C at 1.70 Å", "Cl": "1 C at 1.78 Å"}, "lowest_mixture_of_other_formulas": [{"formula": "C", "share_of_atoms": 0.45}, {"formula": "NH4Cl", "space_group": "P-43m", "share_of_atoms": 0.343, "formation_energy_eV_per_atom": -0.706, "structure_is_from": "the Materials Project"}, {"formula": "(NH4)2S", "space_group": "Fm-3m", "share_of_atoms": 0.118, "formation_energy_eV_per_atom": -0.377, "structure_is_from": "OQMD"}, {"formula": "(NH4)2S5", "space_group": "P2_1/c", "share_of_atoms": 0.054, "formation_energy_eV_per_atom": -0.3, "structure_is_from": "the Materials Project"}, {"formula": "CH4", "space_group": "I-43m", "share_of_atoms": 0.036, "formation_energy_eV_per_atom": -0.258, "structure_is_from": "the Materials Project"}], "energy_above_that_mixture_meV_per_atom": 286}, "structure": {"cell": {"a": 7.624, "b": 17.585, "c": 11.159, "beta": 91.51}, "sites": [["C", "4e", 0, 0.1917, 0.25], ["C", "4e", 0, 0.7924, 0.25], ["C", "8f", 0.0919, 0.0867, 0.8375], ["C", "8f", 0.0943, 0.1648, 0.8381], ["C", "8f", 0.1585, 0.4432, 0.4108], ["C", "8f", 0.1646, 0.4797, 0.8855], ["C", "8f", 0.183, 0.0385, 0.9271], ["C", "8f", 0.2338, 0.4177, 0.5184], ["C", "8f", 0.2436, 0.4309, 0.9679], ["H", "4e", 0, 1.0082, 0.25], ["H", "8f", 0.1194, 0.1581, 0.2455], ["H", "8f", 0.0984, 0.4028, 0.349], ["H", "8f", 0.1115, 0.4568, 0.8022], ["H", "8f", 0.1691, 0.1948, 0.9064], ["H", "8f", 0.2299, 0.3579, 0.542], ["H", "8f", 0.2473, 0.3705, 0.9493], ["N", "4e", 0, 0.9503, 0.25], ["N", "8f", 0.187, 0.0362, 0.4022], ["S", "4e", 0, 0.6959, 0.25], ["Cl", "8f", 0.0175, 0.2482, 0.3822]], "relaxed_in": "r²SCAN+rVV10", "before_relaxation": {"source": "a measured one from the Crystallography Open Database", "space_group": "C2/c", "cell": {"a": 7.812, "b": 17.828, "c": 11.315, "beta": 92.7}, "sites": [["C", "4e", 0, 0.1952, 0.25], ["C", "4e", 0, 0.7919, 0.25], ["C", "8f", 0.0907, 0.0892, 0.8375], ["C", "8f", 0.0927, 0.1662, 0.8378], ["C", "8f", 0.1637, 0.4455, 0.4135], ["C", "8f", 0.1669, 0.4786, 0.8884], ["C", "8f", 0.1809, 0.0408, 0.9266], ["C", "8f", 0.2393, 0.4211, 0.52], ["C", "8f", 0.2445, 0.4299, 0.9694], ["H", "4e", 0, 0.9995, 0.25], ["H", "8f", 0.0979, 0.1639, 0.2501], ["H", "8f", 0.1104, 0.4112, 0.361], ["H", "8f", 0.1157, 0.4607, 0.8173], ["H", "8f", 0.1575, 0.1913, 0.8975], ["H", "8f", 0.2408, 0.3699, 0.541], ["H", "8f", 0.2431, 0.3783, 0.9527], ["N", "4e", 0, 0.9474, 0.25], ["N", "8f", 0.1824, 0.0329, 0.4007], ["S", "4e", 0, 0.6965, 0.25], ["Cl", "8f", 0.0193, 0.2501, 0.3795]]}}, "measured": ["Measured at 173 K: a = 7.812 Å, b = 17.828 Å, c = 11.315 Å and β = 92.70° (Constable et al., New Journal of Chemistry, 2005; COD 7051564). The relaxed volume is 5.0% smaller. In the measured cell, the relaxed fractional coordinates put every atom but H within 0.08 Å of its measured place, and every H within 0.24 Å. A measured place of H is often rough, above all where it was found with X-rays, which hardly see H and put it too near the atom that it is bonded to."], "notes_on_the_results": {"notes": ["DFT reaches this structure both by itself and after a learned potential has taken the relaxation's first steps. No distortion of lower symmetry was looked for, except any that an order of spins or orbitals brings, so the crystal may be unstable against one.", "The strongest bonds, judged by their lengths, form separate C₁₅H₁₁N₃S and CH₂Cl₂ groups, and the shortest contact between those is H–H at 2.03 Å. That joins two of one kind of part, and not parts of different kinds. Between atoms other than H it is C–N at 3.20 Å.", "No moments survive from a start with parallel spins.", "The band gap is direct, at Γ. The valence bands are as high at the zone-boundary point k = (0, 1, 0), to within 0.01 eV. Here k is in the reciprocal axes of the conventional cell.", "In our tests on crystals of molecules, so narrow a gap in r²SCAN+rVV10 was typically 25 to 40% narrower than HSE06's, which may itself be too narrow."]}, "run_times": {"relaxation_and_ground_state": ["The learned potential PET-MAD, first guess at the structure, which DFT may not use (70 atoms): 22 s on 4 vCPUs (Intel Xeon).", "r²SCAN+rVV10 single point, 2 runs (70 atoms, 12 k-points, spin-polarised): 25 to 52 s each on 16 vCPUs (Intel Xeon).", "r²SCAN+rVV10 relaxation, 4 runs (70 atoms): from 18 s (12 k-points, 9 steps) to 51 s (12 k-points, 13 steps) on 16 vCPUs, summing to 2.1 min.", "r²SCAN+rVV10 single point with band energies, 3 runs (70 atoms, 12 k-points): from 18 s (bands at 10 k-points) to 44 s (bands at 53 k-points) on 16 vCPUs (Intel Xeon), summing to 91 s.", "Together these used 81 vCPU-minutes."]}}